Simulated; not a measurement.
{"formula": "SrAg9Zn2", "space_group": "I4_1/amd", "property": "optical response and colour of a metal", "method": {"name": "r²SCAN", "program": "dft", "known_error": "In our tests on 21 metals, its reflectance near 633 nm missed the measured one by 4 percentage points in the median, but by 19 to 28 in copper, TiN and AuAl₂, and in an earlier test by 38 in VN."}, "notes": ["The spectrum is that of independent particles, without local fields or spin–orbit coupling. The free electrons' damping isn't calculated, but taken as 0.1 eV. The transitions between bands are smeared by 0.1 eV, and their lifetimes, which would smooth peaks and dips, are left out.", "A reflectance is a flat surface's at normal incidence, and the colour is that of its mirror reflection in daylight. They and ε are means over polarisations. The film is free-standing and has that mean ε, and the sunlight is AM1.5G. The sphere is far smaller than the wavelength, and a value for a range is a mean over photon energy.", "r²SCAN puts the filled d bands of Ag too high, so any transitions from them begin too low, in a true metal by some tenths of an eV.", "The lowest plasmon is taken as the first energy at which ε₁ rises through zero with an ε₂ under 2, or under 5 if that zero is sharp. The strongest peak of energy loss can lie far higher."], "structure": {"origin_choice": 2, "cell": {"a": 11.225, "c": 7.223}, "sites": [["Sr", "4a", 0, 0.75, 0.125], ["Ag", "4b", 0, 0.25, 0.375], ["Ag", "32i", 0.1221, 0.0472, 0.1855], ["Zn", "8d", 0, 0, 0.5]], "relaxed_in": "r²SCAN", "starting_structure": "a calculated one from the Alexandria database"}, "values": {"unscreened_plasma_energy_of_free_electrons_eV": 4.6, "least_unscreened_plasma_energy_over_polarisations_eV": 4.33, "polarisation_of_plasmon_and_onset": "along c", "lowest_plasmon_eV": 7.4, "interband_onset_eV": null, "reflectance_percent": {"450 nm": 84, "550 nm": 88, "633 nm": 89, "650 nm": 89}, "permittivity_at_633_nm": {"ε1": -20, "ε2": 5.4}, "interband_ε2": {"0.5 eV": 195, "0.75 eV": 80, "1 eV": 37, "1.25 eV": 20, "1.5 eV": 12, "2 eV": 4.8, "3 eV": 1.8, "5 eV": 4.5}, "plasmonic_quality_−ε1/ε2_at_633_nm": 3.6, "colour_CIELAB": {"L*": 95, "a*": 0, "b*": 3, "C*": 3}, "sunlight_absorbed_by_an_opaque_piece_percent": 13, "daylight_through_a_10_nm_film_percent": 44, "width_of_hyperbolic_range_eV": 0.0, "absorption_of_a_small_sphere_in_water_um2_per_um3": {"400 to 700 nm": 26, "700 to 1350 nm": 1.4}, "mean_interband_ε2_from_800_to_2500_nm": 55}, "ground_state": {"method": "r²SCAN", "program": "dft", "energy_above_hull_meV_per_atom": 11, "magnetic_order": "none"}, "notes_on_the_results": {"notes": ["The free electrons' plasma energy is 4.60 eV (4.3 across c and 5.1 along c). The plasmon is given for light polarised along c, where the crystal conducts best. That polarisation's ε₁ first rises through zero at 3.91 eV, but with an ε₂ of 3.0 that is too damped to count as a plasmon. With such a loss a zero counts only if its width is under a fifth of its energy, and this one's width is 3.18 eV. The lowest zero that is sharp, or has little loss, is the plasmon at 7.40 eV. By axis, the lowest plasmons are: 7.57 eV (a zero at 3.86 eV is too damped) across c and 7.40 eV (a zero at 3.91 eV is too damped) along c.", "Up to 8 eV, the mean ε₂ of the transitions between bands has a local peak of 4.6 at 4.8 eV. For light polarised along c, the ε₂ of the transitions between bands is already over 1 at 0.3 eV, the lowest energy that is looked at, so no onset is given. A clear window, in which it stays under 1 just above the plasmon, is looked for only where the plasmon lies under 5 eV.", "At 633 nm, depending on the polarisation, it reflects 88% across c and 91% along c, a contrast of 3 points.", "Between 0.5 and 5 eV, a small sphere of it in water absorbs with its most prominent peak at 3.28 eV, where its cross-section for each volume is 231 μm² per μm³ and ε is −3.5 + 1.5i. The sphere's plasmon needs ε₁ near −3.5 and a small ε₂.", "From 4.39 eV to 4.59 eV, ε₁ is negative for one polarisation and positive for another, and that is the widest of several such stretches. But to count as hyperbolic it has to be larger in size than ε₂ in both, and no such range is 0.05 eV wide. Within that stretch it comes nearest at 4.48 eV, where ε is 0.18 + 4.5i across c and −0.09 + 4.3i along c."]}, "run_times": {"this_property": ["r²SCAN single point with independent-particle optics (24 atoms, 160 k-points, 80-point k-mesh for the optics, 349 bands, k·p interpolation between the k-points): 2.2 min on 16 vCPUs (Intel Xeon)."]}}